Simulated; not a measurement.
{"formula": "Bi3InO7", "space_group": "C222_1", "property": "Pockels effect", "method": {"name": "r²SCAN perturbation theory for χ⁽²⁾, the Raman tensors, the Born charges and the vibrations at Γ, in a clamped cell at 0 K and at low optical frequency", "program": "The DFT code, with our own scripts for combining those by Veithen, Gonze and Ghosez's formula", "known_error": "The error of these figures isn't known, since our tests against measurement counted no such run."}, "notes": ["The values leave out spin–orbit coupling.", "The remaining notes are on the crystal's structure and ground state.", "The gap of an oxide of Zn, Cd, In or tetravalent Sn in r²SCAN is often half the real one."], "caution": "Some of these results are doubtful; see the notes after them.", "values": {"largest_r_pm_per_V": null, "largest_n3r_pm_per_V": null, "largest_n3r_over_the_permittivity_along_the_field_pm_per_V": null}, "structure": {"cell": {"a": 7.806, "b": 10.663, "c": 7.648}, "sites": [["Bi", "4a", 0.0421, 0, 0], ["Bi", "8c", 0.231, 0.2653, 0.765], ["In", "4a", 0.5083, 0, 0], ["O", "4b", 0, 0.1488, 0.25], ["O", "4b", 0, 0.5913, 0.25], ["O", "4b", 0, 0.8502, 0.25], ["O", "8c", 0.1988, 0.357, 0.04], ["O", "8c", 0.2182, 0.3849, 0.4471]], "relaxed_in": "r²SCAN", "starting_structure": "a calculated one from the Alexandria database"}, "ground_state": {"method": "r²SCAN", "program": "dft", "energy_above_hull_meV_per_atom": 87, "magnetic_order": "none"}, "notes_on_the_results": {"notes": ["This run failed a check, so its figures are only in these notes, as calculated, and aren't given as values. In r²SCAN the gap is only 0.22 eV, under our limit of 0.3 eV, below which a response of third order may be far off. In r²SCAN the least direct gap is only 0.32 eV, under our limit of 0.7 eV, below which a response of third order depends strongly on the gap, and may not be converged.", "No r is given. A vibration at Γ is imaginary, at 482i cm⁻¹, so in r²SCAN the crystal would distort, unless zero-point motion or heat holds it. The ions' response is given only at a minimum. That vibration's kinetic energy is 100% O. Moving the atoms along the vibration at 482i cm⁻¹ would lower the space group to C2.", "The electrons' response keeps r²SCAN's own gap, which is about 0.3 eV on its k-mesh, though a mesh can miss the band edges. Their part of r doesn't rest on the vibrations, and in its own best directions reaches 17.9 pm/V. Their refractive index at low frequency is 7.157 for light polarised along a, 2.920 along b and 4.223 along c.", "The remaining notes are on the crystal's structure and ground state.", "The crystal lies 87 meV per atom above another structure of this formula, one from our own calculations in space group Ima2."]}, "run_times": {"this_property": ["r²SCAN DFPT Raman tensors and χ⁽²⁾ with their ground state (22 atoms, 48 k-points, 294-point k-mesh for the density and further k-points of its own for the field's response): 2.5 h on 16 vCPUs (Intel Xeon).", "r²SCAN DFPT Γ-point phonons, permittivity and Born charges with their ground state (22 atoms, 128 k-points, 686-point k-mesh for the density and further k-points of its own for the field's response): 14 min on 16 vCPUs (Intel Xeon).", "Together these used 44 vCPU-hours."]}}